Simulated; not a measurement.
{"material": "amorphous Hf₈₅Y₁₅ oxide", "family": "amorphous high-κ oxides", "design": {"base": "Hf", "second": "Y", "second_percent": 15, "third": null, "third_percent": 0, "fourth": null, "fourth_percent": 0, "nitrogen": 0}, "nominal_atomic_percent": {"Hf": 29.06, "O": 65.81, "Y": 5.13}, "method": "One cell of this glass, which learned potentials quenched from the melt and DFT then relaxed. One cell's values scatter about the glass's. Springs kept the hot anions from pairing. So fast a quench leaves more disorder than a real glass has, and the composition may really crystallise or unmix. VASP then calculated the cells in r²SCAN+rVV10 at one k-point, without spin. A cell counts as relaxed if no force is over 0.15 eV/Å. A learned potential proposes how the ions follow a strain or a field, and directions in which it slides are pinned. That can leave one cell's modulus a fifth too high. The moduli are Voigt's averages, an upper bound. Neighbours are counted within 1.32 times the cation's usual distance to its three nearest anions, and their means are over the cations. The mean bond length averages each kind of bond's median. The formation energy is from the elements' crystals and molecules, whose runs had their own cutoff and k-meshes, with no correction. The electrons' responses are plain r²SCAN's. The spectrum is of independent electrons on a finer mesh, with the empty bands raised by HSE06's shift. Tauc's line is fitted where α is 30,000 to 200,000 per cm, and no gap is given where it ends well below the cells' lowest transitions. The index is at 633 nm, from ε∞ in a finite field, with that spectrum's dispersion.", "check_against_measurements": {"summary": "Against measurements on dense films and bulk glasses of oxides and oxynitrides, this method's mean error, and its root-mean-square error in a change, were: density 1% low and 5% (45 cases); Young's modulus 18% low and 21% (29 cases); index 1% high and 3% (34 cases); dielectric constant κ 3% low and 37% (76 cases); Tauc gap 13% low and 23% (31 cases, and 1 with no value). Over amorphous materials of all sorts, they were 1% high and 2% for 50 bond lengths, and 1% high and 13% for 53 coordination numbers. No formation energy or thermal conductivity was compared.", "properties": {"density": {"bar": "met", "least_change_taken_as_resolved": "12%"}, "Young's modulus": {"bar": "missed, with an error in a change of 21% (23% among films), against a bar of 11% and 64% for predicting no change", "least_change_taken_as_resolved": "26%"}, "refractive index": {"bar": "missed, with an error in a change of 4.1% among films, against a bar of 3.5% and 19% for predicting no change", "least_change_taken_as_resolved": "7%"}, "dielectric constant κ": {"bar": "missed, with an error in a change of 37% (45% among films), against a bar of 15% and 90% for predicting no change", "least_change_taken_as_resolved": "57%"}, "Tauc gap": {"bar": "missed, with an error in a change of 23%, against a bar of 9% and 39% for predicting no change", "least_change_taken_as_resolved": "26%"}, "mean bond length": {"bar": "missed, with an error in a change of 2.7% among films, against a bar of 2% and 22% for predicting no change", "least_change_taken_as_resolved": "4%"}, "mean coordination number": {"bar": "missed, with an error in a change of 13% (15% among films), against a bar of 10% and 69% for predicting no change", "least_change_taken_as_resolved": "17%"}}}, "atoms_in_the_cell": {"Hf": 29, "O": 67, "Y": 6}, "density_g_per_cm3": 8.827, "youngs_modulus_gpa": 106.673, "mean_coordination": 6.429, "mean_bond_length_angstrom": 2.145, "formation_energy_ev_per_atom": -3.754, "static_dielectric_constant": 20.615, "refractive_index": 2.082, "tauc_gap_ev": 5.25, "bulk_modulus_gpa": 105.176, "shear_modulus_gpa": 40.074, "electronic_dielectric_constant": 4.208, "hse06_gap_between_levels_at_gamma_ev": 5.262, "failures": [], "structure_from_the_learned_potential": {"cubic_cell_side_angstrom": 10.913, "positions_angstrom": {"Hf": [[4.891, 9.205, 3.053], [8.758, 5.789, 10.577], [7.79, 8.662, 6.461], [7.81, 2.654, 6.155], [7.633, 0.547, 8.968], [2.228, 2.375, 7.078], [7.822, 0.157, 4.252], [3.712, 8.189, 0.155], [2.11, 10.796, 1.47], [0.987, 8.152, 2.845], [5.03, 0.546, 6.082], [6.116, 5.778, 1.49], [0.36, 7.336, 9.531], [3.076, 5.081, 10.576], [5.057, 3.457, 4.507], [7.733, 5.367, 7.549], [9.953, 9.806, 10.734], [4.604, 6.438, 7.937], [3.436, 0.262, 9.222], [9.434, 4.928, 4.294], [3.749, 2.424, 1.522], [0.023, 10.826, 7.36], [10.866, 7.78, 5.981], [5.932, 6.346, 4.69], [6.069, 0.298, 0.871], [5.703, 2.985, 9.078], [3.08, 8.943, 5.784], [0.254, 4.65, 1.625], [0.076, 4.781, 7.29]], "O": [[2.152, 7.016, 10.449], [8.92, 0.987, 5.856], [3.592, 3.649, 3.113], [7.925, 10.324, 10.862], [1.558, 0.805, 8.448], [1.851, 7.665, 4.704], [6.37, 1.37, 7.539], [10.449, 8.605, 1.398], [3.322, 7.514, 7.031], [0.311, 0.251, 0.506], [0.284, 9.324, 9.204], [4.842, 7.724, 9.433], [7.683, 3.273, 8.138], [0.853, 3.307, 8.427], [8.463, 3.234, 4.041], [9.51, 5.188, 8.742], [7.346, 4.515, 0.488], [4.031, 10.408, 4.558], [6.334, 6.993, 6.673], [4.298, 6.237, 0.836], [1.951, 1.665, 2.389], [10.34, 7.805, 4.008], [5.351, 0.006, 9.849], [10.038, 3.142, 0.76], [6.555, 10.377, 2.749], [9.64, 0.601, 8.955], [3.927, 2.156, 8.404], [5.852, 2.113, 1.852], [3.206, 5.196, 8.679], [8.267, 9.155, 4.474], [1.843, 3.817, 0.548], [6.114, 7.396, 2.875], [9.077, 0.917, 2.886], [5.702, 4.724, 8.198], [1.209, 9.406, 6.486], [0.669, 6.708, 7.695], [7.302, 6.381, 9.223], [1.427, 6.165, 2.429], [9.318, 7.843, 10.037], [1.739, 4.056, 6.2], [7.566, 7.077, 0.849], [9.289, 4.134, 6.323], [5.433, 9.052, 0.869], [1.046, 10.218, 3.129], [0.283, 3.808, 3.508], [7.422, 9.563, 8.255], [3.868, 2.257, 5.708], [2.736, 1.429, 10.828], [3.003, 8.758, 2.086], [6.62, 4.34, 5.765], [10.786, 5.841, 10.889], [4.603, 7.961, 4.654], [6.984, 1.834, 10.415], [2.702, 9.786, 10.517], [3.772, 10.419, 7.277], [6.469, 10.133, 5.767], [8.959, 6.96, 6.748], [4.27, 5.224, 5.194], [9.683, 9.366, 6.69], [4.153, 0.291, 1.733], [6.361, 1.742, 4.824], [0.096, 5.75, 5.386], [9.347, 5.448, 2.264], [7.973, 6.331, 4.388], [6.069, 4.756, 3.166], [4.554, 3.635, 10.818], [0.844, 1.271, 5.986]], "Y": [[6.897, 8.39, 10.043], [0.604, 2.143, 10.289], [8.525, 7.793, 2.778], [8.102, 2.879, 1.855], [2.14, 5.254, 4.389], [0.231, 1.41, 3.76]]}}, "structure_relaxed_by_dft": {"cubic_cell_side_angstrom": 10.846, "positions_angstrom": {"Hf": [[4.808, 9.151, 2.959], [8.693, 5.701, 10.6], [7.746, 8.616, 6.437], [7.849, 2.657, 6.164], [7.548, 0.513, 8.93], [2.255, 2.377, 7.073], [7.822, 0.184, 4.224], [3.647, 8.06, 0.056], [2.108, 10.693, 1.46], [0.925, 8.044, 2.768], [5.036, 0.536, 6.029], [6.008, 5.709, 1.475], [0.233, 7.21, 9.39], [3.019, 5.014, 10.432], [5.083, 3.46, 4.578], [7.717, 5.36, 7.505], [9.888, 9.742, 10.617], [4.442, 6.295, 7.683], [3.429, 0.274, 9.177], [9.356, 5.03, 4.286], [3.764, 2.397, 1.572], [10.815, 10.813, 7.267], [10.752, 7.751, 5.865], [5.854, 6.382, 4.644], [6.083, 0.264, 0.871], [5.719, 3.017, 9.106], [2.987, 8.977, 5.693], [0.255, 4.589, 1.623], [0.158, 4.788, 7.219]], "O": [[2.083, 6.906, 10.274], [8.956, 0.939, 5.905], [3.608, 3.639, 3.171], [7.845, 10.213, 10.798], [1.537, 0.783, 8.4], [1.767, 7.645, 4.641], [6.379, 1.416, 7.49], [10.268, 8.608, 1.442], [3.25, 7.656, 7.042], [0.329, 0.229, 0.522], [0.34, 9.195, 9.18], [4.783, 7.473, 9.314], [7.728, 3.315, 8.168], [0.864, 3.292, 8.385], [8.45, 3.25, 4.125], [9.659, 5.373, 8.735], [7.194, 4.438, 0.438], [4.037, 10.397, 4.497], [6.288, 6.972, 6.628], [4.19, 6.158, 0.837], [1.991, 1.638, 2.412], [10.195, 7.454, 3.849], [5.361, 10.845, 9.764], [9.953, 3.139, 0.661], [6.648, 10.162, 2.711], [9.573, 0.546, 8.956], [3.943, 2.173, 8.42], [5.845, 2.069, 1.91], [3.091, 5.061, 8.505], [8.522, 9.213, 4.553], [1.814, 3.773, 0.525], [5.966, 7.372, 2.802], [9.032, 0.976, 2.855], [5.68, 4.723, 8.181], [1.095, 9.463, 6.264], [0.708, 6.758, 7.515], [7.323, 6.291, 9.199], [1.464, 6.089, 2.381], [9.194, 7.833, 9.989], [1.791, 4.036, 6.15], [7.491, 6.982, 0.873], [9.273, 4.157, 6.338], [5.358, 8.969, 0.791], [1.041, 10.109, 3.124], [0.294, 3.79, 3.506], [7.269, 9.496, 8.185], [3.903, 2.251, 5.724], [2.766, 1.405, 10.806], [2.943, 8.655, 2.018], [6.63, 4.323, 5.788], [10.671, 5.927, 0.151], [4.471, 7.928, 4.589], [6.953, 1.805, 10.394], [2.702, 9.72, 10.438], [3.726, 10.422, 7.204], [6.459, 10.026, 5.638], [8.897, 6.859, 6.572], [4.265, 5.238, 5.367], [9.609, 9.218, 6.901], [4.178, 0.228, 1.77], [6.384, 1.745, 4.82], [0.148, 5.695, 5.334], [9.164, 5.181, 2.218], [7.839, 6.412, 4.281], [5.996, 4.758, 3.199], [4.532, 3.621, 10.803], [0.871, 1.332, 5.944]], "Y": [[6.815, 8.27, 9.951], [0.591, 2.092, 10.211], [8.372, 7.952, 2.727], [8.092, 2.937, 1.904], [2.15, 5.225, 4.349], [0.275, 1.429, 3.757]]}}, "run_times": ["melt and quench on the learned potential PET-MAD-S 1.6, 6 runs (97 to 102 atoms): 3,943 to 8,044 s each on 4 vCPUs (AMD EPYC, Intel Xeon).", "r²SCAN+rVV10 relaxation in VASP, 6 runs (97 to 102 atoms): 313 to 1,381 s each on 16 vCPUs (AMD EPYC, Intel Xeon).", "r²SCAN response to a field in VASP, 4 runs (97 to 102 atoms): 911 to 1,668 s each on 16 vCPUs (AMD EPYC).", "r²SCAN+rVV10 force constants in VASP, 4 runs (97 to 102 atoms): 541 to 764 s each on 16 vCPUs (AMD EPYC, Intel Xeon).", "r²SCAN+rVV10 elastic constants in VASP, 5 runs (97 to 102 atoms): 650 to 1,457 s each on 16 vCPUs (AMD EPYC, Intel Xeon).", "HSE06 levels in VASP, 4 runs (97 to 102 atoms): 176 to 384 s each on 16 vCPUs (AMD EPYC, Intel Xeon).", "r²SCAN optical spectrum in VASP, 4 runs (97 to 102 atoms): 570 to 704 s each on 16 vCPUs (AMD EPYC, Intel Xeon).", "r²SCAN+rVV10 elastic constants in VASP, with no result: 937 s on 16 vCPUs (AMD EPYC)."]}